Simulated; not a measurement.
{"formula": "Zr5Fe2", "space_group": "C2/c", "property": "orbital make-up of the electronic states", "method": {"name": "r²SCAN, with Löwdin's projections of the states", "program": "our DFT code", "known_error": "In our tests on 61 crystals, our DFT code and VASP agreed within 0.05 eV on a centre and 1 point on a share nine times in ten, but another choice of orbitals often changes a share by 10 to 60% of itself, and typically moves a centre by 0.1 eV, or by 0.3 for an early metal's d and 0.7 for a metal's p."}, "notes": ["Our DFT code projects the states on free atoms' orbitals, made orthogonal by Löwdin's method, and our own script averages over energy, so counts and shares are approximate.", "A shell's centre is the mean energy of the middle 80% of its filled states, over all its element's atoms, and its marks are the means around their 10% and 90% points. Its count includes its share of the bonds, so a formally empty shell has one too.", "Energies are from the Fermi level, and states are counted down to −12 eV, or −17 for Zr 4d. A shell may have gaps between its marks, so its centre is a mean and needn't be a level. Weight in a distant band can pull a mark far out, and the centre too.", "Densities of states are of both spins, and are converged to about 5%, except beside narrow peaks and in dips. Those at the Fermi level are averaged over about 0.1 eV, so beside a steep edge they take in its tail.", "The rest of the states lies in shells that aren't named, such as most elements' outer s, or in no orbital, as between the atoms. Most metals' empty p shells aren't projected on, so their neighbours' counts and shares take in part of that weight.", "The remaining notes are on the crystal's structure and ground state.", "r²SCAN puts the magnetic metals Cr, Fe and Co too low in energy beside many of their compounds, so one that has been made can seem unstable, most of all where that element is among its competing phases."], "caution": "The crystal's structure or ground state is in some doubt; see the notes after the results.", "structure": {"cell": {"a": 14.936, "b": 5.905, "c": 6.321, "beta": 95.29}, "sites": [["Zr", "4e", 0, 0.0713, 0.25], ["Zr", "8f", 0.0931, 0.3854, 0.9162], ["Zr", "8f", 0.2193, 0.0674, 0.316], ["Fe", "8f", 0.1117, 0.2099, 0.5691]], "relaxed_in": "r²SCAN", "starting_structure": "a calculated one from the Alexandria database"}, "values": {"filled_shells": {"Zr 4d": {"electrons_per_atom": 3.1, "centre_eV": -1.79, "lower_mark_eV": -3.2, "upper_mark_eV": -0.4}, "Fe 3d": {"electrons_per_atom": 6.9, "centre_eV": -1.86, "lower_mark_eV": -2.9, "upper_mark_eV": -0.8}}, "states_at_the_fermi_level_per_eV_per_atom": 1.02, "mean_states_per_eV_per_atom_in_ranges_from_the_fermi_level": {"−1.5 to 0 eV": 1.17, "−0.3 to 0 eV": 1.01, "0 to 0.3 eV": 0.93, "0 to 1.5 eV": 1.16}, "shares_at_the_fermi_level_percent": {"Zr 4d": 64, "Fe 3d": 22, "the rest": 15}, "states_at_the_fermi_level_per_eV_per_atom_of_its_element": {"Zr 4d": 0.91, "Fe 3d": 0.78}}, "ground_state": {"method": "r²SCAN", "program": "our DFT code", "energy_above_hull_meV_per_atom": 136, "magnetic_order": "antiferromagnetic"}, "notes_on_the_results": {"notes": ["Within 1.5 eV of the Fermi level the density of states, per eV and atom and averaged over about 0.1 eV, is highest (1.65) at the lower end of that range. Within 1.5 eV of the Fermi level it is lowest (0.89) at +0.35 eV.", "The remaining notes are on the crystal's structure and ground state.", "DFT often gives a metal weak moments that the real one lacks, so this one's may not be real."]}, "run_times": {"this_property": ["Our DFT code, r²SCAN single point with density of states (14 atoms, 294 k-points, 1,584-point k-mesh for the density of states, spin-polarised): 8.1 min on 16 vCPUs (AMD EPYC)."]}}